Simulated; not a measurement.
{"formula": "Li3Nb4O12", "space_group": "P1", "property": "infrared spectrum", "method": {"name": "r²SCAN, from the harmonic vibrations at Γ and the Born charges, with those charges from Berry phases, and with the electronic permittivity in HSE06", "program": "dft", "known_error": "In our tests of r²SCAN on 200 measured infrared and Raman lines of 41 crystals, half of the frequencies were within 1.6% and nine in ten within 7%, soft ones worst, but no intensity was compared with a measurement; none of those tests was on a magnet."}, "notes": ["In our tests HSE06's electronic permittivity was 5% below the measured one in MnO, and 7 to 25% below PBEsol+U's in four oxides.", "By symmetry, the optical modes are 54A, seen in both Raman and infrared spectra.", "Only a few kinds of bond are examined in naming a mode's motion, so it may also stretch others.", "The lines are at their harmonic, transverse frequencies. Stability away from Γ wasn't calculated. Intensities are areas, averaged over directions and for a mole of the formula as it's written. A relative one has the largest as 100. Only the main shares of the kinetic energy are given.", "The remaining notes are on the crystal's structure and ground state.", "Where the moments lie on non-metals, the gap in r²SCAN can be far narrower than a hybrid functional's.", "r²SCAN can choose the wrong magnetic order, or give one to a crystal that really has none."], "caution": "The crystal's structure or ground state is in some doubt; see the notes after the results.", "values": {"infrared_active_lines": 54, "strongest_line_cm-1": 552, "its_intensity_km_per_mol": 4809, "total_intensity_km_per_mol": 31619, "highest_polar_longitudinal_frequency_cm-1": 918, "lines": [{"frequency_cm-1": 111, "symmetry": "A", "relative_intensity": 8, "raman_active": true, "kinetic_energy": "Nb 55%, O 41%"}, {"frequency_cm-1": 124, "symmetry": "A", "relative_intensity": 4, "raman_active": true, "kinetic_energy": "Nb 57%, O 39%"}, {"frequency_cm-1": 131, "symmetry": "A", "relative_intensity": 19, "raman_active": true, "kinetic_energy": "O 60%, Nb 35%"}, {"frequency_cm-1": 144, "symmetry": "A", "relative_intensity": 21, "raman_active": true, "kinetic_energy": "O 51%, Nb 45%"}, {"frequency_cm-1": 146, "symmetry": "A", "relative_intensity": 12, "raman_active": true, "kinetic_energy": "Nb 51%, O 47%"}, {"frequency_cm-1": 153, "symmetry": "A", "relative_intensity": 8, "raman_active": true, "kinetic_energy": "O 65%, Nb 30%"}, {"frequency_cm-1": 173, "symmetry": "A", "relative_intensity": 5, "raman_active": true, "kinetic_energy": "Nb 53%, O 35%"}, {"frequency_cm-1": 184, "symmetry": "A", "relative_intensity": 4, "raman_active": true, "kinetic_energy": "Nb 51%, Li 30%, O 19%"}, {"frequency_cm-1": 195, "symmetry": "A", "relative_intensity": 29, "raman_active": true, "kinetic_energy": "O 56%, Nb 37%"}, {"frequency_cm-1": 201, "symmetry": "A", "relative_intensity": 14, "raman_active": true, "kinetic_energy": "O 52%, Nb 38%"}, {"frequency_cm-1": 219, "symmetry": "A", "relative_intensity": 26, "raman_active": true, "kinetic_energy": "O 57%, Nb 29%"}, {"frequency_cm-1": 221, "symmetry": "A", "relative_intensity": 9, "raman_active": true, "kinetic_energy": "O 63%, Nb 28%"}, {"frequency_cm-1": 222, "symmetry": "A", "relative_intensity": 3, "raman_active": true, "kinetic_energy": "O 72%, Nb 19%"}, {"frequency_cm-1": 232, "symmetry": "A", "relative_intensity": 12, "raman_active": true, "kinetic_energy": "O 67%, Nb 23%"}, {"frequency_cm-1": 244, "symmetry": "A", "relative_intensity": 12, "raman_active": true, "kinetic_energy": "O 67%, Nb 22%"}, {"frequency_cm-1": 250, "symmetry": "A", "relative_intensity": 18, "raman_active": true, "kinetic_energy": "O 62%, Nb 22%, Li 16%"}, {"frequency_cm-1": 258, "symmetry": "A", "relative_intensity": 7, "raman_active": true, "kinetic_energy": "O 50%, Li 29%, Nb 20%"}, {"frequency_cm-1": 260, "symmetry": "A", "relative_intensity": 4, "raman_active": true, "kinetic_energy": "O 57%, Li 26%, Nb 17%"}, {"frequency_cm-1": 267, "symmetry": "A", "relative_intensity": 25, "raman_active": true, "kinetic_energy": "O 65%, Nb 20%"}, {"frequency_cm-1": 272, "symmetry": "A", "relative_intensity": 4, "raman_active": true, "kinetic_energy": "O 45%, Li 45%"}, {"frequency_cm-1": 282, "symmetry": "A", "relative_intensity": 5, "raman_active": true, "kinetic_energy": "O 68%, Li 17%, Nb 16%"}, {"frequency_cm-1": 297, "symmetry": "A", "relative_intensity": 2, "raman_active": true, "kinetic_energy": "O 60%, Li 21%, Nb 20%"}, {"frequency_cm-1": 304, "symmetry": "A", "relative_intensity": 25, "raman_active": true, "kinetic_energy": "O 60%, Nb 29%"}, {"frequency_cm-1": 317, "symmetry": "A", "relative_intensity": 2, "raman_active": true, "kinetic_energy": "O 84%"}, {"frequency_cm-1": 325, "symmetry": "A", "relative_intensity": 3, "raman_active": true, "kinetic_energy": "O 44%, Li 39%, Nb 16%"}, {"frequency_cm-1": 340, "symmetry": "A", "relative_intensity": 7, "raman_active": true, "kinetic_energy": "O 77%"}, {"frequency_cm-1": 344, "symmetry": "A", "relative_intensity": 2, "raman_active": true, "kinetic_energy": "Li 59%, O 31%"}, {"frequency_cm-1": 348, "symmetry": "A", "relative_intensity": 4, "raman_active": true, "kinetic_energy": "Li 75%, O 19%"}, {"frequency_cm-1": 352, "symmetry": "A", "relative_intensity": 13, "raman_active": true, "kinetic_energy": "O 53%, Li 36%"}, {"frequency_cm-1": 355, "symmetry": "A", "relative_intensity": 6, "raman_active": true, "kinetic_energy": "O 74%, Li 17%"}, {"frequency_cm-1": 366, "symmetry": "A", "relative_intensity": 0, "raman_active": true, "kinetic_energy": "O 60%, Li 29%"}, {"frequency_cm-1": 370, "symmetry": "A", "relative_intensity": 4, "raman_active": true, "kinetic_energy": "O 54%, Li 30%, Nb 15%"}, {"frequency_cm-1": 376, "symmetry": "A", "relative_intensity": 8, "raman_active": true, "kinetic_energy": "Li 69%, O 25%"}, {"frequency_cm-1": 378, "symmetry": "A", "relative_intensity": 3, "raman_active": true, "kinetic_energy": "Li 66%, O 31%"}, {"frequency_cm-1": 395, "symmetry": "A", "relative_intensity": 5, "raman_active": true, "kinetic_energy": "O 72%, Nb 17%"}, {"frequency_cm-1": 403, "symmetry": "A", "relative_intensity": 1, "raman_active": true, "kinetic_energy": "O 69%, Li 17%"}, {"frequency_cm-1": 410, "symmetry": "A", "relative_intensity": 5, "raman_active": true, "kinetic_energy": "Li 58%, O 38%"}, {"frequency_cm-1": 418, "symmetry": "A", "relative_intensity": 0, "raman_active": true, "kinetic_energy": "O 88%"}, {"frequency_cm-1": 434, "symmetry": "A", "relative_intensity": 6, "raman_active": true, "kinetic_energy": "O 92%"}, {"frequency_cm-1": 436, "symmetry": "A", "relative_intensity": 2, "raman_active": true, "kinetic_energy": "O 88%"}, {"frequency_cm-1": 446, "symmetry": "A", "relative_intensity": 0, "raman_active": true, "kinetic_energy": "O 68%, Nb 21%"}, {"frequency_cm-1": 461, "symmetry": "A", "relative_intensity": 0, "raman_active": true, "kinetic_energy": "O 72%, Nb 17%"}, {"frequency_cm-1": 488, "symmetry": "A", "relative_intensity": 14, "raman_active": true, "kinetic_energy": "O 95%", "motion": "stretches Nb–O"}, {"frequency_cm-1": 552, "symmetry": "A", "relative_intensity": 100, "raman_active": true, "kinetic_energy": "O 97%", "motion": "stretches Nb–O"}, {"frequency_cm-1": 562, "symmetry": "A", "relative_intensity": 49, "raman_active": true, "kinetic_energy": "O 94%", "motion": "stretches Nb–O"}, {"frequency_cm-1": 590, "symmetry": "A", "relative_intensity": 7, "raman_active": true, "kinetic_energy": "O 92%", "motion": "stretches Nb–O"}, {"frequency_cm-1": 604, "symmetry": "A", "relative_intensity": 47, "raman_active": true, "kinetic_energy": "O 93%", "motion": "stretches Nb–O"}, {"frequency_cm-1": 625, "symmetry": "A", "relative_intensity": 18, "raman_active": true, "kinetic_energy": "O 89%", "motion": "stretches Nb–O"}, {"frequency_cm-1": 642, "symmetry": "A", "relative_intensity": 22, "raman_active": true, "kinetic_energy": "O 89%", "motion": "stretches Nb–O"}, {"frequency_cm-1": 655, "symmetry": "A", "relative_intensity": 29, "raman_active": true, "kinetic_energy": "O 89%", "motion": "stretches Nb–O"}, {"frequency_cm-1": 678, "symmetry": "A", "relative_intensity": 21, "raman_active": true, "kinetic_energy": "O 85%", "motion": "stretches Nb–O"}, {"frequency_cm-1": 871, "symmetry": "A", "relative_intensity": 0, "raman_active": true, "kinetic_energy": "O 93%", "motion": "stretches Nb–O"}, {"frequency_cm-1": 877, "symmetry": "A", "relative_intensity": 0, "raman_active": true, "kinetic_energy": "O 93%", "motion": "stretches Nb–O"}, {"frequency_cm-1": 909, "symmetry": "A", "relative_intensity": 1, "raman_active": true, "kinetic_energy": "O 97%", "motion": "stretches Nb–O"}]}, "structure": {"cell": {"a": 5.144, "b": 5.172, "c": 9.713, "alpha": 75.17, "beta": 75.68, "gamma": 60.6}, "sites": [["Li", "1a", 0, 0, 0], ["Li", "1a", 0.2586, 0.2603, 0.241], ["Li", "1a", 0.7342, 0.7717, 0.7417], ["Nb", "1a", 0.0666, 0.1506, 0.6737], ["Nb", "1a", 0.3401, 0.3747, 0.9182], ["Nb", "1a", 0.6148, 0.6181, 0.1674], ["Nb", "1a", 0.8782, 0.8715, 0.404], ["O", "1a", 0.0699, 0.4905, 0.5646], ["O", "1a", 0.0906, 0.7401, 0.82], ["O", "1a", 0.2409, 0.8649, 0.3079], ["O", "1a", 0.3356, 0.106, 0.8185], ["O", "1a", 0.3516, 0.5954, 0.0679], ["O", "1a", 0.4881, 0.89, 0.5723], ["O", "1a", 0.6012, 0.9837, 0.0635], ["O", "1a", 0.6086, 0.2311, 0.3081], ["O", "1a", 0.7254, 0.3588, 0.8178], ["O", "1a", 0.8619, 0.6031, 0.3103], ["O", "1a", 0.8645, 0.0648, 0.5705], ["O", "1a", 0.988, 0.3523, 0.066]], "relaxed_in": "r²SCAN", "starting_structure": "a calculated one from the Materials Project"}, "ground_state": {"method": "r²SCAN", "program": "dft", "energy_above_hull_meV_per_atom": 87, "magnetic_order": "antiferromagnetic", "kind_of_order_is_decided_in_this_method": false}, "notes_on_the_results": {"notes": ["The Born charges, as means over directions and each element's atoms, are 1.13 for Li, 7.07 for Nb and −2.64 for O. A line's dipole needn't follow from the mean Born charges, since their principal values run from 5.48 to 8.02 for Nb and from −6.12 to −0.23 for O.", "The remaining notes are on the crystal's structure and ground state.", "The crystal's relaxation began in space group R3 with 19 atoms in the primitive cell, and didn't keep that symmetry.", "Against the structure on which the magnetic orders were first compared, the lowest one's relaxation strains the crystal by up to 1.3% and shifts atoms by up to 0.19 Å."]}, "run_times": {"this_property": ["r²SCAN finite-difference Γ-point phonons with their ground state (38 atoms, 60 k-points, spin-polarised): 6.6 h on 16 vCPUs (AMD EPYC).", "r²SCAN single point with Berry-phase polarisation, 115 runs (38 atoms, 112 k-points, spin-polarised): 5.1 to 8.9 min each on 16 vCPUs (AMD EPYC), summing to 13 h.", "HSE06 single point (38 atoms, 24 k-points, spin-polarised): 3.6 min on 16 vCPUs (AMD EPYC).", "HSE06 DFPT permittivity and Born charges with their ground state (38 atoms, 24 k-points, spin-polarised): 1.7 h on 32 vCPUs (AMD EPYC).", "Together these used 374 vCPU-hours."]}}